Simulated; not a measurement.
{"formula": "AgPbZnCl5", "space_group": "C2/c", "property": "orbital make-up of the electronic states", "method": {"name": "r²SCAN+rVV10, with Löwdin's projections of the states", "program": "our DFT code", "known_error": "In our tests on 61 crystals, our DFT code and VASP agreed within 0.05 eV on a centre and 1 point on a share nine times in ten, but another choice of orbitals often changes a share by 10 to 60% of itself, and typically moves a centre by 0.1 eV, or by 0.3 for an early metal's d and 0.7 for a metal's p."}, "notes": ["Our DFT code projects the states on free atoms' orbitals, made orthogonal by Löwdin's method, and our own script averages over energy, so counts and shares are approximate.", "A shell's centre is the mean energy of the middle 80% of its filled states, over all its element's atoms, and its marks are the means around their 10% and 90% points. Its count includes its share of the bonds, so a formally empty shell has one too.", "In our tests against measurement (in arXiv:1505.05245 and arXiv:2007.11150), r²SCAN put the d states of Zn and Cd 1.6 to 3.2 eV too high.", "Energies are from the valence-band top, and states are counted down to −12 eV, or −17 for Pb 6s, Pb 6p, Zn 3d and Cl 3p. A shell may have gaps between its marks, so its centre is a mean and needn't be a level. Weight in a distant band can pull a mark far out, and the centre too.", "The shares of the highest filled and the lowest empty state are means over any states that are degenerate with them. Those within 0.3 eV can differ, since a flatter band nearby can outweigh that state.", "The rest of the states lies in shells that aren't named, such as most elements' outer s, or in no orbital, as between the atoms. Most metals' empty p shells aren't projected on, so their neighbours' counts and shares take in part of that weight.", "These states are calculated without spin–orbit coupling, which would split Pb 6p.", "The remaining notes are on the crystal's structure and ground state.", "r²SCAN+rVV10 puts Cu's and Ag's filled d levels too high, so such a compound's gap is typically 1 to 2 eV too narrow, and can close.", "With spin–orbit coupling a gap in r²SCAN+rVV10 is usually too narrow, so it needn't be nearer the real one than the gap without."], "structure": {"cell": {"a": 9.253, "b": 10.998, "c": 9.877, "beta": 118.45}, "sites": [["Ag", "4e", 0, 0.1049, 0.25], ["Pb", "4c", 0.25, 0.25, 0], ["Zn", "4e", 0, 0.4192, 0.25], ["Cl", "4e", 0, 0.8786, 0.25], ["Cl", "8f", 0.0308, 0.286, 0.4404], ["Cl", "8f", 0.2251, 0.4649, 0.826]], "relaxed_in": "r²SCAN+rVV10", "starting_structure": "a calculated one from the Alexandria database"}, "values": {"filled_shells": {"Ag 4d": {"electrons_per_atom": 9.9, "centre_eV": -1.42, "lower_mark_eV": -3.0, "upper_mark_eV": -0.3}, "Pb 6s": {"electrons_per_atom": 2.0, "centre_eV": -6.06, "lower_mark_eV": -7.8, "upper_mark_eV": -0.5}, "Pb 6p": {"electrons_per_atom": 1.2, "centre_eV": null, "lower_mark_eV": null, "upper_mark_eV": -1.5}, "Zn 3d": {"electrons_per_atom": 10.0, "centre_eV": -5.62, "lower_mark_eV": -5.8, "upper_mark_eV": -4.3}, "Cl 3p": {"electrons_per_atom": 5.6, "centre_eV": -2.19, "lower_mark_eV": -4.2, "upper_mark_eV": -0.6}}, "shares_within_0.3_eV_of_the_valence_band_top_percent": {"Cl 3p": 54, "Ag 4d": 37, "Pb 6s": 6, "Zn 3d": 1, "Pb 6p": 1, "the rest": 2}, "shares_within_0.3_eV_of_the_conduction_band_bottom_percent": {"Pb 6p": 60, "Cl 3p": 12, "the rest": 28}, "shares_of_the_highest_filled_state_percent": {"Cl 3p": 62, "Ag 4d": 24, "Pb 6s": 12, "the rest": 1}, "shares_of_the_lowest_empty_state_percent": {"Pb 6p": 81, "Cl 3p": 10, "the rest": 9}}, "ground_state": {"method": "r²SCAN+rVV10", "program": "our DFT code", "energy_above_hull_meV_per_atom": 75, "magnetic_order": "none"}, "notes_on_the_results": {"notes": ["Part of Pb 6p lies far down, among the s bands, which pull its lower mark down to −14.6 eV, and can pull its centre too, which comes out at −4.75 eV, so neither is given as a value."]}, "run_times": {"this_property": ["Our DFT code, r²SCAN+rVV10 single point with density of states (16 atoms, 48 k-points, 567-point k-mesh for the density of states): 56 s on 16 vCPUs (Intel Xeon)."]}}